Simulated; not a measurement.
{"capacitor": "A film of polar (Pca2₁) HfO₂ (001), 8 cation planes thick, at the polar bulk's lattice, between Hf(0001) electrodes", "model": "It's a periodic stack at 0 K, which starts as one domain with abrupt, coherent interfaces, though the search may move their outermost anions. One slab of the electrode joins the film's top to the next image's bottom, which shorts the capacitor. The cell's area is 78.5 Å², each plane has 6 of the film's cations, and the electrodes are strained onto it. Unless a change is named, the film starts stoichiometric, with each face ending in half of a plane of O, one for each outermost cation. Polarisation is counted from the cubic fluorite's, with every O kept between its two planes of cations.", "method": "Plane-wave PAW DFT in VASP 6.6.1 at 520 eV, with 2 irreducible k-points, Gaussian smearing of 0.15 eV and no spin. For each face the learned potential PET-MAD proposed structures, from a basin-hopping search of the registry and the outermost atoms' places, at one orientation of the electrode. Where it found several low ones, they were ranked by three DFT steps each, in a film of 6 cation planes whose middle was held as in the bulk. The whole stack's atoms and its third cell vector were then relaxed in r²SCAN+rVV10, with PET-MAD proposing the steps. Every other method is a single point on that structure. A barrier is the distance from the Fermi level to the film's band edge, extrapolated to its outermost cations along the straight line of the electrostatic potential at its middle's atoms, whose slope is the field. In a polar (001) fluorite that line is fitted with a tail from each face, which falls to 31% a plane, so its field is the one that the middle would have without the faces' distortions. r²SCAN+rVV10's edges are those of a crystal that repeats the film's middle, on a Γ-centred mesh and without spin–orbit coupling. Each other method's edges are those, moved by its difference from r²SCAN+rVV10 in the bulk. r²SCAN+rVV10, PBEsol, LDA and RPBE, whose gaps are too small, are each self-consistent in the whole stack, as is TASK, whose gap is wider. The values with HSE06's edges keep r²SCAN+rVV10's potential and Fermi level in the stack. The polarisation is the Berry phase of the crystal that repeats the middle, and the displacement field adds the electrons' response to the film's field, by PBEsol's optical permittivity. A layer's offset is null where it lacks a fifth or more of the bulk's anions. A contact is a pair within 1.2 times the sum of its covalent radii, and isn't a bond where anions lie between two metals.", "known_errors": "These ideal interfaces miss our marks against measured ones, which are rough, oxidised and full of defects. Our 52 barriers with HSE06's edges are a mean of 0.6 eV (28%) off, counting three that we couldn't calculate as wholly wrong, and their changes between electrodes 0.47 eV (94%), with 71% of signs right. In GaN the Fermi level always came out too near the valence band, by up to 1.2 eV. In our own tests, HSE06 in the whole stack differed from its edges alone by a mean of 0.15 eV, and by up to 0.7 (25%). An electrode twice as thick moved two stacks' barriers by up to 0.07 eV (3%), and Quantum ESPRESSO matched VASP's PBEsol barriers to a mean of 0.01 eV (under 1%). The barriers' changes on switching also miss our mark. Eight are a mean of 0.7 eV (130%) from measured ones, which is worse than guessing no change. SrRuO₃'s screening length on BaTiO₃ is 2.1 and 3.4 times two measured ones. An electrode twice as thick moved two stacks' changes by 0.05 eV (14 and 10%). Faces of nearly the same energy can have very different barriers, and the search can miss a lower one. Between HfO₂, Hf₀.₅Zr₀.₅O₂ and ZrO₂ on one electrode, beyond the usual shift between those films, 30% of the barriers differed by over 0.25 eV (14% of their mean), and the worst by 2.5 eV, which can reverse the change on switching. So such a difference may come from the face that was found, and not from the film or electrode.", "numerical_checks": "The relaxation took 6 DFT points, and left a largest force of 0.021 eV/Å. With the faces' tails fitted, r²SCAN+rVV10's voltage across the film, as the top's barrier less the bottom's, is 0.62 V, where a plain line gives 0.43. A single point with spin ended with no moment over 0.05 µB. A finer k-mesh moves PBEsol's barriers by up to 0.036 eV (0.8% of its gap), and the voltage across the film from 0.599 to 0.616 V (by 3%).", "doubts": ["The electrode is strained by up to 5.6%."], "the_film's_bulk": {"lattice": "stress-free", "atoms_in_its_cell": 12, "that_cell's_r²SCAN+rVV10_edges_A": [5.221, 5.012, 5.035], "angles_deg": [90.0, 90.0, 90.0], "gaps_eV": {"r²SCAN+rVV10": 4.95, "PBEsol": 4.36, "LDA": 4.28, "RPBE": 4.54, "TASK": 5.82, "HSE06": 6.12}, "the_polar_phase's_r²SCAN+rVV10_polarisation_across_the_film_uC_per_cm2": 54.8, "its_PBEsol_optical_permittivity": 5.0}, "the_electrodes": {"crystal": "hcp Hf", "face": "Hf(0001)", "r²SCAN+rVV10_bulk_a_b_c_A": [3.184, 3.184, 5.018], "principal_strains_to_fit_the_film_percent": [-5.3, -5.6], "atomic_planes": 4, "atoms_in_its_first_plane": {"Hf": 10}}, "on_switching": {"about": "The downward state is the upward one inverted. Each polarity has its own lowest interfaces, so these include any change in their bonding or registry, which a real electrode may not follow. The effective screening length is ε₀ times the barrier's change over the displacement field's, and is negative where that bonding outweighs the imperfect screening.", "either_electrode": {"electron_barrier_with_the_polarisation_pointing_away_less_towards_it_eV": {"r²SCAN+rVV10": -0.62, "PBEsol": -0.6, "LDA": -0.6, "RPBE": -0.61, "TASK": -0.64, "the_methods_agree_in_sign": "yes", "PBEsol_on_a_finer_k-mesh": -0.62}, "r²SCAN+rVV10_effective_screening_length_A": -0.045}}, "polarised_upwards": {"outcome": "It stays polar, with 109% of the bulk's polarisation across its middle.", "between_the_outermost_cation_planes_A": 17.5, "barriers_at_the_bottom_and_top_eV": {"HSE06's edges on r²SCAN+rVV10's line-up": {"for_electrons": [1.61, 2.23], "for_holes": [4.56, 3.94]}, "r²SCAN+rVV10": {"for_electrons": [1.18, 1.8], "for_holes": [3.81, 3.19]}, "PBEsol": {"for_electrons": [0.99, 1.59], "for_holes": [3.42, 2.82]}, "LDA": {"for_electrons": [0.91, 1.51], "for_holes": [3.42, 2.81]}, "RPBE": {"for_electrons": [1.1, 1.7], "for_holes": [3.5, 2.89]}, "TASK": {"for_electrons": [1.56, 2.2], "for_holes": [4.31, 3.67]}, "PBEsol_on_a_finer_k-mesh": {"for_electrons": [0.95, 1.57], "for_holes": [3.46, 2.84]}}, "upward_field_in_the_film_MV_per_cm": {"r²SCAN+rVV10": 3.5, "PBEsol": 3.4, "LDA": 3.5, "RPBE": 3.5, "TASK": 3.6}, "r²SCAN+rVV10_in_the_middle": {"upward_polarisation_of_its_structure_at_no_field_uC_per_cm2": 59.5, "upward_displacement_field_uC_per_cm2": 61.1, "strain_across_the_film_percent": -0.2}, "r²SCAN+rVV10_cation_planes_from_the_bottom": {"height_A": [0.0, 2.49, 5.01, 7.52, 10.03, 12.54, 15.04, 17.5], "cations'_offset_above_their_layer's_anions_A": [null, 0.3, 0.31, 0.31, 0.31, 0.32, 0.32, null], "that_offset_in_the_bulk_A": [0.29, 0.29, 0.29, 0.29, 0.29, 0.29, 0.29, 0.29], "states_at_the_Fermi_level_per_eV_and_cation": [0.094, 0.0034, 0.00038, 4.2e-05, 0.00012, 0.0017, 0.018, 0.28], "cations'_mean_Bader_charge_e": [2.27, 2.65, 2.65, 2.65, 2.65, 2.65, 2.65, 2.03]}, "r²SCAN+rVV10_interfaces": {"bottom": {"outermost_cations_to_the_electrode's_first_plane_A": 2.9, "that_plane's_buckling_A": 0.29, "outermost_non-metals'_heights_beyond_those_cations_A": {"O": [1.36, 1.38, 1.46, 1.48, 1.67, 1.67]}, "contacts_from_the_film_to_the_electrode": [{"pair": "O–Hf", "per_nm2": 22.9, "shortest_and_mean_A": [2.15, 2.25]}, {"pair": "Hf–Hf", "per_nm2": 28.0, "shortest_and_mean_A": [3.1, 3.56]}], "Bader_charge_of_the_electrode's_nearer_half_e_per_nm2": 5.83, "outermost_non-metals'_mean_Bader_charges_e": {"O": -1.38}, "search": "PET-MAD relaxed 192 structures, and DFT tried 4. In J/m² over the chosen one they had 0.00, 0.07, 0.04, 0.13 in r²SCAN+rVV10, roughly, and 0.00, 0.01, 0.03, 0.04 on PET-MAD."}, "top": {"outermost_cations_to_the_electrode's_first_plane_A": 2.65, "that_plane's_buckling_A": 0.67, "outermost_non-metals'_heights_beyond_those_cations_A": {"O": [0.18, 0.19, 0.47, 0.49, 1.25, 1.25]}, "contacts_from_the_film_to_the_electrode": [{"pair": "O–Hf", "per_nm2": 12.7, "shortest_and_mean_A": [2.11, 2.22]}, {"pair": "Hf–Hf", "per_nm2": 33.1, "shortest_and_mean_A": [2.99, 3.47]}], "Bader_charge_of_the_electrode's_nearer_half_e_per_nm2": 2.48, "outermost_non-metals'_mean_Bader_charges_e": {"O": -1.37}, "search": "PET-MAD relaxed 192 structures, and DFT tried 4. In J/m² over the chosen one they had 0.10, 0.18, 0.27, 0.00 in r²SCAN+rVV10, roughly, and -0.22, -0.14, -0.12, 0.00 on PET-MAD."}}, "r²SCAN+rVV10_structure": {"formula": "O96Hf88", "cell_A": [[5.221, 0.0, 0.0], [0.0, 15.035, 0.0], [2.457, 4.994, 30.863]], "only_these_atoms_are_printed": "those from 0.7 Å inside the outermost cations' planes to 3.7 Å outside", "atoms_x_y_z_A": "Hf 0.67 10.53 -3.02; Hf 3.28 12.02 -3.01; Hf 0.63 4.49 -3.00; Hf 3.24 3.02 -3.00; Hf 3.18 9.02 -2.94; Hf 0.57 13.53 -2.93; Hf 3.18 5.94 -2.83; Hf 0.57 1.57 -2.81; Hf 0.52 7.44 -2.75; Hf 3.13 0.07 -2.73; O 1.58 12.04 -1.67; O 4.19 10.51 -1.67; O 3.98 7.65 -1.48; O 1.38 14.89 -1.46; O 1.35 9.06 -1.38; O 3.96 13.49 -1.36; Hf 5.06 14.97 -0.03; Hf 2.49 2.52 -0.03; Hf 5.10 5.01 -0.03; Hf 2.45 7.59 -0.03; Hf 5.15 9.98 0.06; Hf 2.53 12.60 0.06; O 0.79 1.58 0.68; O 3.40 5.95 0.68; O 0.78 6.64 0.70; Hf 0.29 7.73 17.48; Hf 2.91 9.82 17.48; Hf 0.15 2.57 17.50; Hf 2.76 14.98 17.50; Hf 0.15 12.55 17.52; Hf 2.76 4.99 17.53; O 4.70 0.65 17.68; O 2.09 1.87 17.69; O 4.29 6.20 17.97; O 1.67 11.34 17.99; O 1.57 6.34 18.75; O 4.17 11.21 18.75; Hf 4.84 0.47 19.81; Hf 2.23 2.05 19.82; Hf 4.81 6.31 20.02; Hf 2.24 8.00 20.03; Hf 4.83 9.54 20.03; Hf 2.18 11.21 20.04; Hf 4.70 12.66 20.43; Hf 2.10 4.87 20.44; Hf 4.76 3.43 20.47; Hf 2.17 14.11 20.47"}}, "run_times": ["r²SCAN+rVV10 relaxation of the film's bulk crystal in VASP (12 atoms): 678 s on 32 vCPUs (AMD EPYC).", "r²SCAN+rVV10, PBEsol, LDA, RPBE, TASK band edges of the film's bulk crystal in VASP (12 atoms): 100 s on 32 vCPUs (AMD EPYC).", "HSE06 band edges of the film's bulk crystal in VASP (12 atoms): 1,671 s on 32 vCPUs (AMD EPYC).", "r²SCAN+rVV10 Berry phases and PBEsol optical permittivity of the film's bulk crystal in VASP (12 atoms): 1,045 s on 32 vCPUs (AMD EPYC).", "r²SCAN+rVV10 relaxation of an electrode's bulk crystal in VASP (2 atoms): 401 s on 16 vCPUs (AMD EPYC).", "search for an interface's structure with the learned potential PET-MAD, 2 runs (112 atoms): 792 to 794 s each on 32 vCPUs (AMD EPYC).", "first relaxation of a capacitor with the learned potential PET-MAD, 8 runs (148 to 184 atoms): 12 to 24 s each on 8 vCPUs (AMD EPYC, Intel Xeon).", "r²SCAN+rVV10 relaxation of a capacitor in VASP, with steps from PET-MAD, 9 runs (148 to 184 atoms): 1,411 to 4,788 s each on 32 vCPUs (AMD EPYC, Intel Xeon).", "r²SCAN+rVV10 single point of a capacitor in VASP, with Bader charges by critic2 (184 atoms): 1,661 s on 32 vCPUs (Intel Xeon).", "PBEsol, LDA, RPBE single points of a capacitor in VASP (184 atoms): 1,505 s on 32 vCPUs (AMD EPYC).", "PBEsol single point of a capacitor in VASP (184 atoms): 5,621 s on 32 vCPUs (AMD EPYC).", "r²SCAN+rVV10 single point of a capacitor with spin in VASP (184 atoms): 4,156 s on 32 vCPUs (AMD EPYC).", "TASK single point of a capacitor in VASP (184 atoms): 1,481 s on 32 vCPUs (AMD EPYC).", "r²SCAN+rVV10 band edges and Berry phase of a crystal that repeats the film's middle in VASP (12 atoms): 80 s on 32 vCPUs (AMD EPYC)."]}